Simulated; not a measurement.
{"material": "HfO2 with Y on 12.5% of the cation sites and compensating vacancies on 3.12% of the O sites, stress-free", "series": ["Fluorite oxides with 4 Y on cation sites and 2 anion vacancies, in a cell of 32 formula units, stress-free: the host changes", "HfO2 with 4 X on cation sites and 2 anion vacancies, in a cell of 32 formula units, stress-free: the element X changes", "HfO2 with 2n Y on cation sites and n anion vacancies, in a cell of 32 formula units, stress-free: the number n changes", "HfO2 with 4 Y on cation sites and 2 anion vacancies, in a cell of 32 formula units, stress-free: the dopants' arrangement changes"], "method": "Plane-wave PAW DFT in our DFT code, with static nuclei, in a neutral periodic cell of 32 formula units, Hf28Y4O62. Structures were searched with the learned potential PET-MAD, which also proposed the steps, and relaxed on r²SCAN+rVV10's forces at the k-point (¼, ¼, ¼). Values in r²SCAN, PBEsol and LDA are each relaxed again in that functional, on its own lattice, and HSE06's are single points on the r²SCAN+rVV10 structures. Energies, gaps and charges are taken on four k-points that include Γ, after a search for lower electronic states, which also tries spin in the main method, and in the others if the gap is narrow. A gap is between the last filled and the first empty level there, a defect's included. The smooth cutoff is centred at 570 eV, or 510 eV in HSE06. The cell's edges are free and its angles held, but for the monoclinic phase's own. The polar phase's long axis is a, its polar and spacer layers alternate along b, and its polar axis is c. Space groups are those of the pure oxides. Each phase was tested for a plateau by relaxing its atoms further, towards 0.001 eV/Å, and then its cell if they moved, and any fall of over 0.5 meV per formula unit was kept. The cations are in one fixed quasi-random arrangement. Coordinations are Hoppe's effective ones, with their weighted bond lengths. PET-MAD tried each compensating vacancy or guest anion on each site in turn, separately in each stress-free phase. With several such vacancies that reaches only a few of their arrangements, so a phase's lowest one may lie several to tens of meV per formula unit under the one that is given. The search for the tetragonal phase leans against forms in which Hf and Zr lose their eighth bond, and of two searches for a sevenfold phase, one that keeps it whole is preferred to one that half collapses. Two cells' levels are lined up by the mean electrostatic potential at their O atoms. There is no vibrational, surface or interface energy.", "known_errors": ["The checks against measurements give mean differences, for r²SCAN+rVV10 unless another method is named. Our marks were set beforehand. A value's is in brackets, and changes between compositions or stresses have to be within 50% of their size, with 80% going the right way.", "The polar phase's lattice constants, against measured ones of HfO2 with Ce, Y or Zr and of ZrO2: 0.6% off on 16 values (mark 1%). This met our marks.", "The HSE06 gap, against a film of Hf0.5Zr0.5O2: 6% too high on 1 value (mark 10%). This met our marks.", "The tetragonal phase's energy over the monoclinic's at 0 K, against the heats of that change in hot HfO2 and ZrO2: 28% too high on 2 values (mark 30%); the change is 98% off. This missed our marks.", "Whether the dopants with which one lab found a high remanent polarisation (Y, La, Sr, Ba, Nd, Sm and Er) favour polar over monoclinic HfO2, at 6.25%, more than those with a low one (Al, Ga, In, Mg, Co and Ni): 42 of 42 pairs go the right way. This met our marks. The order within either group wasn't tested.", "Which way HfO2's phases move with more Y, Sr, Ba, Mg or Ce, against experiment: 5 of 6 go the right way. This met our marks. The wrong one is Mg's.", "Other dopants weren't checked, nor the effects of vacancies or strain.", "VASP's r²SCAN+rVV10 differs by 6% on 23 energies (of 36 meV per formula unit on average).", "In undoped crystals, on 33 energies (of 47 meV per formula unit on average), the differences from the RPA are 6% for r²SCAN+rVV10, 33% for r²SCAN, 13% for PBEsol, 35% for LDA and 50% for HSE06.", "A doped cell's stress-free phases are searched twice, the second time harder. So a lower form may remain.", "Another quasi-random arrangement of the dopants changed 84 energies between phases by 24% on average, and 28 meV per formula unit at most."], "doubts": ["Some of these results are doubtful; see the notes after them."], "energy_over_the_polar_phase_meV_per_formula_unit": {"monoclinic (P2₁/c)": {"r²SCAN+rVV10": -19.7, "r²SCAN": -35.2, "PBEsol": -33.7, "LDA": -21.2, "HSE06": -43.6, "methods_agree_on_the_sign": "yes"}, "antipolar orthorhombic (Pbca)": {"r²SCAN+rVV10": -5.0, "r²SCAN": -3.1, "PBEsol": -3.0, "LDA": -3.0, "HSE06": -1.5, "methods_agree_on_the_sign": "too close to tell"}, "tetragonal (P4₂/nmc)": {"r²SCAN+rVV10": -9.9, "r²SCAN": -3.7, "PBEsol": -9.3, "LDA": -21.7, "HSE06": -7.5, "methods_agree_on_the_sign": "yes"}}, "lowest_of_these": {"r²SCAN+rVV10": "monoclinic", "r²SCAN": "monoclinic", "PBEsol": "monoclinic", "LDA": "tetragonal or monoclinic (within 2 meV)", "HSE06": "monoclinic"}, "r²SCAN+rVV10_over_the_polar_phase_in_two_other_quasi_random_arrangements_searched_once_meV_per_formula_unit": [{"monoclinic": -17.4, "antipolar": -27.8, "tetragonal": -25.1}, {"monoclinic": -26.4, "antipolar": -9.7, "tetragonal": -10.9}], "changes": {"from": "HfO2, stress-free", "the monoclinic (P2₁/c) phase's energy over the polar phase's, in meV per formula unit": {"r²SCAN+rVV10": 24.5, "r²SCAN": 26.5, "PBEsol": 27.1, "LDA": 28.4, "HSE06": 25.7, "methods_agree_on_the_sign": "yes"}, "the antipolar orthorhombic (Pbca) phase's energy over the polar phase's, in meV per formula unit": {"r²SCAN+rVV10": 14.8, "r²SCAN": 12.9, "PBEsol": 13.7, "LDA": 15.6, "HSE06": 11.9, "methods_agree_on_the_sign": "yes"}, "the tetragonal (P4₂/nmc) phase's energy over the polar phase's, in meV per formula unit": {"r²SCAN+rVV10": -91.2, "r²SCAN": -86.4, "PBEsol": -84.6, "LDA": -90.0, "HSE06": -84.7, "methods_agree_on_the_sign": "yes"}, "the polar phase's gap, in eV": {"r²SCAN+rVV10": -0.71, "r²SCAN": -0.65, "PBEsol": -0.55, "LDA": -0.55, "HSE06": -0.73, "methods_agree_on_the_sign": "yes"}, "the polar phase's last filled and first empty levels, in eV": {"HSE06": [0.02, -0.71]}}, "phases": {"polar orthorhombic (Pca2₁)": {"search": "PET-MAD relaxed 171 starts, of which 165 kept this phase, and r²SCAN+rVV10 refined 18.", "r²SCAN+rVV10": {"a_b_c_A": [5.244, 5.057, 5.108], "volume_per_cation_site_A3": 33.86, "by_element": {"Y": {"coordination": 6.8, "bond_A": 2.285, "bader_charge_e": 2.25}, "Hf": {"coordination": 6.5, "bond_A": 2.124, "bader_charge_e": 2.72}, "O": {"coordination": 3.4, "bond_A": 2.137, "bader_charge_e": -1.37}}, "mean_anion_shifts_from_fluorite_A": {"tetragonal_along_a": 0.309, "polar_along_c": 0.241, "antipolar_along_c": 0.24}, "rms_shift_from_the_pure_phase_A": 0.18}, "r²SCAN": {"a_b_c_A": [5.261, 5.069, 5.123]}, "PBEsol": {"a_b_c_A": [5.239, 5.055, 5.105]}, "LDA": {"a_b_c_A": [5.188, 5.016, 5.061]}, "gap_eV": {"r²SCAN+rVV10": 4.27, "r²SCAN": 4.33, "PBEsol": 3.83, "LDA": 3.82, "HSE06": 5.41}, "lowest_sites_found": [{"what": "anion vacancy", "bonded_sites": ["Hf", "Hf", "Y"], "nearest_dopant_A": 2.0, "nearest_vacancy_A": 5.8}, {"what": "anion vacancy", "bonded_sites": ["Hf", "Hf", "Hf"], "nearest_dopant_A": 3.4, "nearest_vacancy_A": 5.8}]}, "monoclinic (P2₁/c)": {"search": "PET-MAD relaxed 171 starts, of which 170 kept this phase, and r²SCAN+rVV10 refined 18.", "r²SCAN+rVV10": {"a_b_c_A": [5.297, 5.142, 5.198], "angles_deg": [90.0, 90.0, 99.0], "volume_per_cation_site_A3": 34.96, "by_element": {"Y": {"coordination": 6.6, "bond_A": 2.272, "bader_charge_e": 2.24}, "Hf": {"coordination": 6.5, "bond_A": 2.12, "bader_charge_e": 2.71}, "O": {"coordination": 3.4, "bond_A": 2.133, "bader_charge_e": -1.37}}}, "r²SCAN": {"a_b_c_A": [5.322, 5.162, 5.202], "angles_deg": [90.0, 90.0, 99.1]}, "PBEsol": {"a_b_c_A": [5.3, 5.146, 5.193], "angles_deg": [90.0, 90.0, 99.3]}, "LDA": {"a_b_c_A": [5.249, 5.1, 5.154], "angles_deg": [90.0, 90.0, 99.3]}, "gap_eV": {"r²SCAN+rVV10": 4.18, "r²SCAN": 4.22, "PBEsol": 3.69, "LDA": 3.65, "HSE06": 5.29}, "last_filled_and_first_empty_levels'_shifts_from_the_polar_phase_eV": {"HSE06": [-0.01, -0.14]}, "lowest_sites_found": [{"what": "anion vacancy", "bonded_sites": ["Hf", "Hf", "Y"], "nearest_dopant_A": 2.1, "nearest_vacancy_A": 5.5}, {"what": "anion vacancy", "bonded_sites": ["Hf", "Hf", "Hf"], "nearest_dopant_A": 3.6, "nearest_vacancy_A": 5.5}]}, "antipolar orthorhombic (Pbca)": {"search": "PET-MAD relaxed 179 starts, of which 179 kept this phase, and r²SCAN+rVV10 refined 18.", "r²SCAN+rVV10": {"a_b_c_A": [5.242, 5.041, 5.109], "volume_per_cation_site_A3": 33.75, "by_element": {"Y": {"coordination": 6.7, "bond_A": 2.281, "bader_charge_e": 2.25}, "Hf": {"coordination": 6.6, "bond_A": 2.126, "bader_charge_e": 2.72}, "O": {"coordination": 3.4, "bond_A": 2.137, "bader_charge_e": -1.37}}}, "r²SCAN": {"a_b_c_A": [5.254, 5.056, 5.123]}, "PBEsol": {"a_b_c_A": [5.238, 5.04, 5.106]}, "LDA": {"a_b_c_A": [5.194, 4.998, 5.061]}, "gap_eV": {"r²SCAN+rVV10": 4.33, "r²SCAN": 4.4, "PBEsol": 3.88, "LDA": 3.84, "HSE06": 5.46}, "last_filled_and_first_empty_levels'_shifts_from_the_polar_phase_eV": {"HSE06": [-0.07, -0.02]}, "lowest_sites_found": [{"what": "anion vacancy", "bonded_sites": ["Hf", "Hf", "Y"], "nearest_dopant_A": 2.0, "nearest_vacancy_A": 5.2}, {"what": "anion vacancy", "bonded_sites": ["Hf", "Hf", "Hf"], "nearest_dopant_A": 3.5, "nearest_vacancy_A": 5.2}]}, "tetragonal (P4₂/nmc)": {"search": "PET-MAD relaxed 179 starts, of which 179 kept this phase, and r²SCAN+rVV10 refined 18.", "r²SCAN+rVV10": {"a_b_c_A": [5.102, 5.105, 5.125], "volume_per_cation_site_A3": 33.37, "by_element": {"Y": {"coordination": 7.8, "bond_A": 2.332, "bader_charge_e": 2.27}, "Hf": {"coordination": 6.7, "bond_A": 2.135, "bader_charge_e": 2.73}, "O": {"coordination": 3.5, "bond_A": 2.154, "bader_charge_e": -1.38}}, "rms_shift_from_the_pure_phase_A": 0.26, "share_of_Hf_and_Zr_with_eight_bonds_of_those_that_vacancies_allow": 0.67}, "r²SCAN": {"a_b_c_A": [5.116, 5.118, 5.141]}, "PBEsol": {"a_b_c_A": [5.1, 5.097, 5.124]}, "LDA": {"a_b_c_A": [5.053, 5.055, 5.07]}, "gap_eV": {"r²SCAN+rVV10": 4.85, "r²SCAN": 4.87, "PBEsol": 4.33, "LDA": 4.29, "HSE06": 6.02}, "last_filled_and_first_empty_levels'_shifts_from_the_polar_phase_eV": {"HSE06": [0.0, 0.61]}, "lowest_sites_found": [{"what": "anion vacancy", "bonded_sites": ["Hf", "Hf", "Hf", "Hf"], "nearest_dopant_A": 4.2, "nearest_vacancy_A": 6.3}, {"what": "anion vacancy", "bonded_sites": ["Hf", "Hf", "Hf", "Hf"], "nearest_dopant_A": 4.2, "nearest_vacancy_A": 6.3}]}, "non-polar orthorhombic (Pbcn)": {"search": "PET-MAD relaxed 395 starts, of which 142 kept this phase, and r²SCAN+rVV10 refined 18.", "not_found": "In r²SCAN+rVV10 it relaxed to a structure nearer to the tetragonal phase. It ended 0.32 Å rms from the pure tetragonal phase, with 2 atoms over 0.7 Å from its sites, and 21% of the way to the antipolar phase. That end lies at +17.3 meV per formula unit from the polar phase."}}, "r²SCAN+rVV10_structure_of_the_polar_phase": {"cell_A": [[10.488, 0.0, 0.0], [0.0, 10.114, 0.0], [0.0, 0.0, 10.216]], "fractional_positions": {"Y": "0.0145 0.0034 0.0000; 0.2374 0.5175 0.2695; 0.5023 0.5119 0.5001; 0.4861 0.7449 0.7515", "Hf": "0.0166 0.0097 0.4939; 0.9847 0.2433 0.2456; 0.9815 0.2422 0.7510; 0.0200 0.5069 0.0030; 0.0082 0.5055 0.5059; 0.9827 0.7412 0.2487; 0.9797 0.7385 0.7499; 0.2353 0.0104 0.2499; 0.2356 0.0077 0.7401; 0.2595 0.2293 0.9817; 0.2647 0.2432 0.4993; 0.2317 0.5086 0.7514; 0.2653 0.7398 0.0007; 0.2407 0.7463 0.5161; 0.5189 0.0074 0.0010; 0.5236 0.0229 0.5174; 0.5035 0.2345 0.2549; 0.4878 0.2475 0.7573; 0.5174 0.5065 0.9928; 0.4910 0.7379 0.2318; 0.7390 0.0044 0.2500; 0.7388 0.0083 0.7522; 0.7679 0.2426 0.0011; 0.7712 0.2449 0.4970; 0.7308 0.5081 0.2490; 0.7330 0.5097 0.7469; 0.7688 0.7352 0.9938; 0.7616 0.7398 0.4964", "O": "0.1424 0.1490 0.1231; 0.1201 0.1510 0.3717; 0.1345 0.1413 0.6184; 0.1241 0.1455 0.8621; 0.0789 0.4030 0.1772; 0.1762 0.4146 0.4553; 0.0632 0.4093 0.6882; 0.1863 0.4058 0.9341; 0.1292 0.6534 0.1263; 0.1037 0.6464 0.3846; 0.1215 0.6405 0.6322; 0.1156 0.6391 0.8771; 0.0715 0.9094 0.1906; 0.1847 0.9140 0.4220; 0.0783 0.8964 0.6611; 0.1891 0.8957 0.9041; 0.3857 0.1379 0.1262; 0.3780 0.0935 0.3795; 0.3886 0.1260 0.6258; 0.3685 0.0962 0.8723; 0.3934 0.3557 0.3705; 0.3210 0.3475 0.6723; 0.4269 0.3379 0.9313; 0.3882 0.6013 0.1263; 0.3674 0.6739 0.3813; 0.3588 0.6131 0.6280; 0.3639 0.6012 0.8810; 0.3236 0.8508 0.1752; 0.3399 0.8737 0.6333; 0.4346 0.8389 0.9456; 0.6412 0.1388 0.1271; 0.6235 0.1422 0.3798; 0.6375 0.1522 0.6249; 0.6158 0.1434 0.8774; 0.5622 0.4023 0.1673; 0.6728 0.3962 0.4141; 0.5674 0.4107 0.6873; 0.6818 0.4037 0.9248; 0.6334 0.6399 0.1192; 0.6157 0.6478 0.3636; 0.6364 0.6431 0.6194; 0.6254 0.6383 0.8758; 0.5672 0.9140 0.1805; 0.6593 0.9001 0.4259; 0.5755 0.9247 0.6802; 0.6821 0.9078 0.9287; 0.8816 0.1103 0.1310; 0.8675 0.1043 0.3766; 0.8877 0.1042 0.6246; 0.8623 0.1137 0.8725; 0.8198 0.3453 0.1767; 0.9320 0.3411 0.4234; 0.8197 0.3439 0.6708; 0.9364 0.3378 0.9318; 0.8831 0.6045 0.1241; 0.8602 0.6032 0.3748; 0.8786 0.6077 0.6246; 0.8695 0.5962 0.8732; 0.8180 0.8408 0.1720; 0.9235 0.8457 0.4234; 0.8189 0.8430 0.6738; 0.9258 0.8314 0.9179"}}, "notes_on_the_results": {"doubts": ["The cell that is listed as tetragonal is so only on average. It has distorted with the cell's own period, and only 67% of the Hf and Zr that could have eight bonds keep them. An undistorted tetragonal phase would lie higher."]}, "run_times": ["one phase's search with PET-MAD, and its r²SCAN+rVV10 relaxations in our DFT code, 5 runs (94 atoms): 1,066 to 3,399 s each on 4 vCPUs (AMD EPYC).", "one phase's search with PET-MAD, and its r²SCAN+rVV10 relaxations in our DFT code, 15 runs (94 atoms): 684 to 8,767 s each on 8 vCPUs (AMD EPYC).", "tighter r²SCAN+rVV10 relaxations of the phases in our DFT code, 12 runs (94 atoms): 51 to 347 s each on 8 vCPUs (AMD EPYC, Intel Xeon).", "r²SCAN+rVV10 single points in our DFT code, with a search for lower electronic states and Bader charges (94 atoms): 1,168 s on 16 vCPUs (AMD EPYC).", "the phases, bands and saddle relaxed again in r²SCAN, in our DFT code, with steps from PET-MAD (94 atoms): 2,608 s on 8 vCPUs (AMD EPYC).", "tighter r²SCAN relaxations of the phases in our DFT code (94 atoms): 227 s on 8 vCPUs (AMD EPYC).", "r²SCAN single points in our DFT code, with a search for lower electronic states (94 atoms): 475 s on 16 vCPUs (AMD EPYC).", "the phases, bands and saddle relaxed again in PBEsol, in our DFT code, with steps from PET-MAD (94 atoms): 1,666 s on 8 vCPUs (AMD EPYC).", "tighter PBEsol relaxations of the phases in our DFT code (94 atoms): 561 s on 8 vCPUs (Intel Xeon).", "PBEsol single points in our DFT code, with a search for lower electronic states (94 atoms): 144 s on 16 vCPUs (AMD EPYC).", "the phases, bands and saddle relaxed again in LDA, in our DFT code, with steps from PET-MAD (94 atoms): 1,812 s on 8 vCPUs (AMD EPYC).", "tighter LDA relaxations of the phases in our DFT code (94 atoms): 541 s on 8 vCPUs (Intel Xeon).", "LDA single points in our DFT code, with a search for lower electronic states (94 atoms): 97 s on 16 vCPUs (AMD EPYC).", "HSE06 single points in our DFT code, with a search for lower electronic states (94 atoms): 67 s on one H200.", "r²SCAN+rVV10 single points in our DFT code, with a search for lower electronic states, 2 runs (94 atoms): 146 to 153 s each on 16 vCPUs (AMD EPYC).", "HSE06 single points in our DFT code, with a search for lower electronic states (94 atoms): 14 s on one H100."]}